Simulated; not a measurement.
{"formula": "Ti5Co", "space_group": "P6_3/mmc", "property": "optical response and colour of a metal", "method": {"name": "r²SCAN", "program": "dft", "known_error": "In our tests on 21 metals, its reflectance near 633 nm missed the measured one by 4 percentage points in the median, but by 19 to 28 in copper, TiN and AuAl₂, and in an earlier test by 38 in VN."}, "notes": ["The spectrum is that of independent particles, without local fields or spin–orbit coupling. The free electrons' damping isn't calculated, but taken as 0.1 eV. The transitions between bands are smeared by 0.1 eV, and their lifetimes, which would smooth peaks and dips, are left out.", "A reflectance is a flat surface's at normal incidence, and the colour is that of its mirror reflection in daylight. They and ε are means over polarisations. The film is free-standing and has that mean ε, and the sunlight is AM1.5G. The sphere is far smaller than the wavelength, and a value for a range is a mean over photon energy. The dip is the lowest clear local minimum from 390 to 750 nm, and its place is only rough.", "These are the figures of the magnetic order that is given, and can change much with that order. The plasma energy and colour can be far off if the moments are false.", "The lowest plasmon is taken as the first energy at which ε₁ rises through zero with an ε₂ under 2, or under 5 if that zero is sharp. The strongest peak of energy loss can lie far higher. Over 8 eV ε₁ often grazes zero, so the plasmon can be many eV wide, and another zero could have counted. Its energy hasn't been tested against measurement.", "The remaining notes are on the crystal's structure and ground state.", "r²SCAN puts the magnetic metals Cr, Fe and Co too low in energy beside many of their compounds, so one that has been made can seem unstable, most of all where that element is among its competing phases."], "caution": "The crystal's structure or ground state is in some doubt; see the notes after the results.", "values": {"unscreened_plasma_energy_of_free_electrons_eV": 2.47, "least_unscreened_plasma_energy_over_polarisations_eV": 2.29, "polarisation_of_plasmon_and_onset": "across c", "lowest_plasmon_eV": 10.87, "interband_onset_eV": null, "reflectance_percent": {"450 nm": 54, "550 nm": 54, "633 nm": 57, "650 nm": 58}, "permittivity_at_633_nm": {"ε1": -2.6, "ε2": 21}, "dip_in_reflectance": {"wavelength_nm": 420, "reflectance_percent": 53}, "interband_ε2": {"0.5 eV": 77, "0.75 eV": 68, "1 eV": 58, "1.25 eV": 41, "1.5 eV": 34, "2 eV": 20, "3 eV": 18, "5 eV": 7.5}, "plasmonic_quality_−ε1/ε2_at_633_nm": 0.13, "colour_CIELAB": {"L*": 79, "a*": 1, "b*": 0, "C*": 1}, "sunlight_absorbed_by_an_opaque_piece_percent": 38, "daylight_through_a_10_nm_film_percent": 21, "width_of_hyperbolic_range_eV": 0.0, "absorption_of_a_small_sphere_in_water_um2_per_um3": {"400 to 700 nm": 13, "700 to 1350 nm": 4.1}, "mean_interband_ε2_from_800_to_2500_nm": 54}, "structure": {"cell": {"a": 5.502, "c": 7.293}, "sites": [["Ti", "4f", "1/3", "2/3", 0.0706], ["Ti", "6h", 0.8313, 0.6626, 0.25], ["Co", "2a", 0, 0, 0]], "relaxed_in": "r²SCAN", "starting_structure": "a calculated one from the Open Quantum Materials Database"}, "ground_state": {"method": "r²SCAN", "program": "dft", "energy_above_hull_meV_per_atom": 100, "magnetic_order": "ferromagnetic"}, "notes_on_the_results": {"notes": ["The free electrons' plasma energy is 2.47 eV (2.6 across c and 2.3 along c). The plasmon is given for light polarised across c, where the crystal conducts best. That polarisation's ε₁ first rises through zero at 2.28 eV, but with an ε₂ of 18 that is too damped to count as a plasmon. The lowest zero that is sharp, or has little loss, is the plasmon at 10.87 eV.", "For light polarised across c, the ε₂ of the transitions between bands is already over 1 at 0.3 eV, the lowest energy that is looked at, so no onset is given. A clear window, in which it stays under 1 just above the plasmon, is looked for only where the plasmon lies under 5 eV.", "At 633 nm, depending on the polarisation, it reflects 56% across c and 59% along c, a contrast of 3 points.", "The absorption of a small sphere of it in water has no strong, clear peak between 0.5 and 5 eV, but rises to 63 μm² per μm³ by 5 eV. The sphere's plasmon needs ε₁ near −3.5 and a small ε₂.", "From 2.32 eV to 3.00 eV, ε₁ is negative for one polarisation and positive for another, and that is the widest of several such stretches. But to count as hyperbolic it has to be larger in size than ε₂ in both, and no such range is 0.05 eV wide. Within that stretch it comes nearest at 2.72 eV, where ε is 0.73 + 17i across c and −7.7 + 23i along c.", "The remaining notes are on the crystal's structure and ground state.", "Another structure of this formula, one from OQMD in space group Cmcm, lies 7 meV per atom below the crystal.", "DFT often gives a metal weak moments that the real one lacks, so this one's may not be real."]}, "run_times": {"this_property": ["r²SCAN single point with independent-particle optics (12 atoms, 567 k-points, 196 bands, k·p interpolation between the k-points, spin-polarised): 2.1 min on 16 vCPUs (Intel Xeon)."]}}